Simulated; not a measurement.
{"formula": "C12H12N2S2", "space_group": "P2_1/c", "property": "relaxed structure and formation energy", "method": {"name": "r²SCAN+rVV10", "program": "dft", "known_error": "On molecular and organic crystals with hydrogen in our tests, none with a Hubbard U, it put 14 formation energies 0.1 eV per atom below their measured enthalpies, and made volumes 5% too small, on average. Its competing phases and elements may have used any of our builds. Put on one zero, their energies agreed within 0.13 meV per atom in nine of ten, but about one magnetic run in fifty ended in another state."}, "notes": ["The hull is built from a list of measured and predicted phases of these elements, in the same method. Most of those were relaxed by a learned potential and then loosely by DFT, which in a few left the potential's cell as it was.", "The formation energy leaves out zero-point energy, which matters with so much hydrogen.", "The cohesive energy is relative to free atoms, and not to free molecules.", "An organic compound can lie far above the hull and still keep, since its bonds change only over high barriers.", "The groups are judged by their atoms' distances, and leave out bonds to metals.", "A label such as C1 counts that element's sites, in the structure's order.", "The formation energy is relative to graphite, H₂ molecules, N₂ molecules and orthorhombic S₈.", "Our list of phases has no other structure of this formula, so none was compared.", "In a crystal of molecules, the gap in r²SCAN+rVV10 was typically 35 to 45% narrower than by G₀W₀ in our tests."], "values": {"formation_energy_eV_per_atom": -0.009, "energy_above_hull_meV_per_atom": 188, "cohesive_energy_eV_per_atom": 4.88, "band_gap_eV": 2.91, "gap_is_direct": false, "least_direct_gap_eV": 3.09, "density_g_per_cm3": 1.5, "volume_Å3_per_atom": 9.8, "magnetic_order": "none", "covalent_groups_of_non_metals_per_formula_unit": {"C12H12N2S2": 1}, "dimensions_of_bonding": 0, "is_polar": false, "nearest_neighbours_Å": {"C–H": 1.08, "C–N": 1.33, "C–C": 1.39, "C–S": 1.74}, "neighbours": {"C1": "1 N at 1.35 Å and 2 C at 1.39 and 1.48 Å", "C2": "1 H at 1.09 Å, 1 N at 1.33 Å and 1 C at 1.39 Å (N–C–C 125°)", "C3 and C4": "1 H at 1.08 Å and 2 C at 1.39 to 1.40 Å (C–C–C 118 to 119°)", "C5": "2 C at 1.39 and 1.40 Å (118° apart) and 1 S at 1.74 Å", "C6": "3 H at 1.09 Å and 1 S at 1.79 Å", "H1, H2, H3, H4, H5 and H6": "1 C at 1.08 to 1.09 Å", "N": "2 C at 1.33 and 1.35 Å (117° apart)", "S": "2 C at 1.74 and 1.79 Å (104° apart)"}, "lowest_mixture_of_other_formulas": [{"formula": "C", "share_of_atoms": 0.393}, {"formula": "(NH4)2S", "space_group": "Fm-3m", "share_of_atoms": 0.295, "formation_energy_eV_per_atom": -0.377, "structure_is_from": "OQMD"}, {"formula": "CH4", "space_group": "I-43m", "share_of_atoms": 0.179, "formation_energy_eV_per_atom": -0.258, "structure_is_from": "the Materials Project"}, {"formula": "(NH4)2S5", "space_group": "P2_1/c", "share_of_atoms": 0.134, "formation_energy_eV_per_atom": -0.3, "structure_is_from": "the Materials Project"}], "energy_above_that_mixture_meV_per_atom": 188}, "structure": {"cell": {"a": 8.49, "b": 5.282, "c": 13.275, "beta": 112.74}, "sites": [["C", "4e", 0.0215, 0.0965, 0.4667], ["C", "4e", 0.0572, 0.5549, 0.643], ["C", "4e", 0.1001, 0.0381, 0.8477], ["C", "4e", 0.1814, 0.0936, 0.4612], ["C", "4e", 0.2227, 0.2212, 0.9003], ["C", "4e", 0.4364, 0.5307, 0.3173], ["H", "4e", 0.123, 0.6122, 0.2996], ["H", "4e", 0.1555, 0.0835, 0.1852], ["H", "4e", 0.2709, 0.5536, 1.0037], ["H", "4e", 0.3423, 0.5256, 0.2334], ["H", "4e", 0.4231, 0.7041, 0.358], ["H", "4e", 0.4355, 0.0228, 0.183], ["N", "4e", 0.0993, 0.7315, 0.5864], ["S", "4e", 0.4237, 0.2426, 0.8942]], "relaxed_in": "r²SCAN+rVV10", "before_relaxation": {"source": "a measured one from the Crystallography Open Database", "space_group": "P2_1/c", "cell": {"a": 8.522, "b": 5.375, "c": 13.447, "beta": 112.5}, "sites": [["C", "4e", 0.0217, 0.0945, 0.4668], ["C", "4e", 0.058, 0.5634, 0.6422], ["C", "4e", 0.0982, 0.0478, 0.8477], ["C", "4e", 0.1804, 0.0928, 0.4605], ["C", "4e", 0.2207, 0.226, 0.8996], ["C", "4e", 0.435, 0.5263, 0.3197], ["H", "4e", 0.1187, 0.5829, 0.3068], ["H", "4e", 0.1446, 0.0582, 0.1791], ["H", "4e", 0.2598, 0.5322, 0.9968], ["H", "4e", 0.3509, 0.5206, 0.2472], ["H", "4e", 0.4212, 0.6768, 0.3552], ["H", "4e", 0.4531, 0.0243, 0.1818], ["N", "4e", 0.0997, 0.7373, 0.5854], ["S", "4e", 0.4213, 0.2463, 0.8931]]}}, "measured": ["Measured at 123 K: a = 8.522 Å, b = 5.375 Å, c = 13.447 Å and β = 112.50° (Dalton transactions, 2014; COD 7028296). The relaxed volume is 3.5% smaller. In the measured cell, the relaxed fractional coordinates put every atom but H within 0.06 Å of its measured place, and every H within 0.20 Å. A measured place of H is often rough, above all where it was found with X-rays, which hardly see H and put it too near the atom that it is bonded to."], "notes_on_the_results": {"notes": ["DFT reaches this structure both by itself and after a learned potential has taken the relaxation's first steps. No distortion of lower symmetry was looked for, except any that an order of spins or orbitals brings, so the crystal may be unstable against one.", "The strongest bonds, judged by their lengths, form separate C₁₂H₁₂N₂S₂ groups, and the shortest contact between those is H–H at 2.41 Å. Between atoms other than H it is C–N at 3.19 Å.", "No moments survive from a start with parallel spins.", "The band gap is indirect, from the zone-boundary point k = (0.5, 0.5, 0) to the zone-boundary point k = (0.5, 0, 0). The least direct gap lies at the zone-boundary point k = (0.5, 0, 0). Here k is in the reciprocal axes of the conventional cell."]}, "run_times": {"relaxation_and_ground_state": ["The learned potential PET-MAD, first guess at the structure, which DFT may not use (56 atoms): 24 s on 4 vCPUs (AMD EPYC).", "r²SCAN+rVV10 single point, 2 runs (56 atoms, 18 k-points, spin-polarised): 11 to 17 s each on 16 vCPUs (Intel Xeon).", "r²SCAN+rVV10 relaxation, 4 runs (56 atoms): from 7 s (12 k-points, 6 steps) to 24 s (18 k-points, 14 steps) on 16 vCPUs, summing to 53 s.", "r²SCAN+rVV10 single point with band energies, 3 runs (56 atoms, 18 k-points): from 5 s (bands at 20 k-points) to 21 s (bands at 60 k-points) on 16 vCPUs, summing to 38 s.", "Together these used 33 vCPU-minutes."]}}